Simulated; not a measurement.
{"formula": "La5In4Al", "space_group": "P4/mmm", "property": "Bader charges", "method": {"name": "r²SCAN, with Bader's analysis of the density", "program": "our DFT code", "known_error": "In our tests on over 100 crystals, our DFT code's and VASP's mean charges of an element differed by 0.01 e in the median, and by about 0.3 e at most, in perchlorates, where our DFT code's match a calculation with all the electrons."}, "notes": ["A Bader charge is not an oxidation state: in a salt it's usually smaller, and in an alloy it also counts how the atoms share the space.", "Our own script averages the atoms' charges, and gives any maximum of the density on a bond between two like atoms of a non-metal or metalloid to those atoms.", "Electrons between the atoms, as in an electride, count as an atom's unless the density has a maximum there."], "structure": {"cell": {"a": 3.91, "c": 19.834}, "sites": [["La", "1a", 0, 0, 0], ["La", "2g", 0, 0, 0.2042], ["La", "2g", 0, 0, 0.4066], ["In", "2h", 0.5, 0.5, 0.1022], ["In", "2h", 0.5, 0.5, 0.3054], ["Al", "1d", 0.5, 0.5, 0.5]], "relaxed_in": "r²SCAN", "starting_structure": "a calculated one from the Alexandria database"}, "values": {"mean_charges_e": {"La": 1.17, "In": -1.17, "Al": -1.17}, "mean_basin_volumes_Å3": {"La": 26.2, "In": 35.2, "Al": 31.4}}, "ground_state": {"method": "r²SCAN", "program": "our DFT code", "energy_above_hull_meV_per_atom": 34, "magnetic_order": "none"}, "run_times": {"this_property": ["Our DFT code, r²SCAN single point with Bader charges (10 atoms, 324 k-points): 29 s on 4 vCPUs (AMD EPYC)."]}}